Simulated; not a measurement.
{"formula": "C16H22Br6F2N2Sn", "space_group": "P-1", "property": "relaxed structure and formation energy", "method": {"name": "r²SCAN+rVV10", "program": "dft", "known_error": "On molecular and organic crystals with hydrogen in our tests, none with a Hubbard U, it put 14 formation energies 0.1 eV per atom below their measured enthalpies, and made volumes 5% too small, on average. Its competing phases and elements may have used any of our builds. Put on one zero, their energies agreed within 0.13 meV per atom in nine of ten, but about one magnetic run in fifty ended in another state."}, "notes": ["The values with spin–orbit coupling rest on a further run, with no atom moved. All the others leave it out.", "The hull is built from a list of measured and predicted phases of these elements, in the same method. Most of those were relaxed by a learned potential and then loosely by DFT, which in a few left the potential's cell as it was.", "The formation energy leaves out zero-point energy, which matters with so much hydrogen, and in our tests those of compounds rich in N–H bonds lay 0.06 to 0.19 eV per atom below their measured enthalpies.", "The cohesive energy is relative to free atoms, and not to free molecules.", "An organic compound can lie far above the hull and still keep, since its bonds change only over high barriers.", "The groups are judged by their atoms' distances, and leave out bonds to metals.", "A label such as H1 counts that element's sites, in the structure's order.", "Our list of phases has no other structure of this formula, so none was compared.", "In a crystal of molecules, the gap in r²SCAN+rVV10 was typically 35 to 45% narrower than by G₀W₀ in our tests."], "structure": {"cell": {"a": 7.228, "b": 8.029, "c": 10.947, "alpha": 92.91, "beta": 94.75, "gamma": 109.3}, "sites": [["N", "2i", 0.4063, 0.8028, 0.2], ["H", "2i", 0.0204, 0.6162, 0.6718], ["H", "2i", 0.1618, 0.9253, 0.3646], ["H", "2i", 0.2528, 0.5433, 0.2399], ["H", "2i", 0.2678, 0.5733, 0.0805], ["H", "2i", 0.2842, 0.8412, 0.1871], ["H", "2i", 0.3294, 0.5443, 0.6664], ["H", "2i", 0.3618, 0.1701, 0.6636], ["H", "2i", 0.4796, 0.5722, 0.1758], ["H", "2i", 0.4468, -0.0131, 0.6696], ["H", "2i", 0.4994, 0.8692, 0.1385], ["H", "2i", 0.446, 0.3387, 0.4923], ["Sn", "1a", 0, 0, 0], ["C", "2i", 0.078, 0.7707, 0.5167], ["C", "2i", 0.1199, 0.6648, 0.603], ["C", "2i", 0.2007, 0.8399, 0.4281], ["C", "2i", 0.2929, 0.626, 0.599], ["C", "2i", 0.3473, 0.6084, 0.172], ["C", "2i", 0.3727, 0.7976, 0.4238], ["C", "2i", 0.4184, 0.6908, 0.5095], ["C", "2i", 0.5072, 0.869, 0.3274], ["Br", "2i", 0.1158, 0.2725, 0.8644], ["Br", "2i", 0.2414, 0.8587, 0.9084], ["Br", "2i", 0.2729, 0.1687, 0.1779], ["F", "2i", 0.0908, 0.1922, 0.4817]], "relaxed_in": "r²SCAN+rVV10", "before_relaxation": {"source": "a measured one from the Crystallography Open Database", "space_group": "P-1", "cell": {"a": 7.378, "b": 8.336, "c": 11.184, "alpha": 92.53, "beta": 93.76, "gamma": 112.47}, "sites": [["N", "2i", 0.3887, 0.799, 0.1961], ["H", "2i", 0.0419, 0.6298, 0.6621], ["H", "2i", 0.1656, 0.9022, 0.3753], ["H", "2i", 0.227, 0.5478, 0.2232], ["H", "2i", 0.2639, 0.5768, 0.0879], ["H", "2i", 0.283, 0.8278, 0.188], ["H", "2i", 0.3249, 0.5736, 0.6506], ["H", "2i", 0.3954, 0.1673, 0.6725], ["H", "2i", 0.4333, 0.5744, 0.1792], ["H", "2i", 0.4606, 0.0091, 0.6753], ["H", "2i", 0.4702, 0.8534, 0.1411], ["H", "2i", 0.4854, 0.3364, 0.5063], ["Sn", "1a", 0, 0, 0], ["C", "2i", 0.0826, 0.7724, 0.5211], ["C", "2i", 0.1241, 0.6732, 0.6016], ["C", "2i", 0.1973, 0.8336, 0.4296], ["C", "2i", 0.291, 0.6368, 0.593], ["C", "2i", 0.3223, 0.6075, 0.1692], ["C", "2i", 0.3601, 0.794, 0.4173], ["C", "2i", 0.4059, 0.6927, 0.5009], ["C", "2i", 0.4915, 0.8648, 0.3178], ["Br", "2i", 0.133, 0.2659, 0.8652], ["Br", "2i", 0.2262, 0.8607, 0.9099], ["Br", "2i", 0.2779, 0.1654, 0.1688], ["F", "2i", 0.0836, 0.19, 0.4765]]}}, "values": {"formation_energy_eV_per_atom": -0.313, "energy_above_hull_meV_per_atom": 133, "cohesive_energy_eV_per_atom": 4.36, "band_gap_eV": 2.48, "gap_is_direct": true, "least_direct_gap_eV": 2.48, "density_g_per_cm3": 2.45, "volume_Å3_per_atom": 12.15, "magnetic_order": "none", "formation_energy_with_spin_orbit_eV_per_atom": -0.313, "band_gap_with_spin_orbit_eV": 2.47, "least_direct_gap_with_spin_orbit_eV": 2.47, "covalent_groups_of_non_metals_per_formula_unit": {"C8H11FN": 2}, "dimensions_of_bonding": 0, "is_polar": false, "nearest_neighbours_Å": {"N–H": 1.03, "H–C": 1.08, "C–F": 1.35, "C–C": 1.38, "H–Br": 2.47, "Sn–Br": 2.61}, "neighbours": {"N": "2 H at 1.03 Å (105° apart) and 2 C at 1.48 and 1.50 Å (C–N–C 115°)", "H1, H2, H3, H4, H6, H7, H8, H9 and H11": "1 C at 1.08 to 1.09 Å", "H5": "1 N at 1.03 Å, facing 1 Br at 2.66 Å (N–H···Br 128°)", "H10": "1 N at 1.03 Å, facing 1 Br at 2.47 Å (N–H···Br 149°)", "Sn": "6 Br (2 at 2.61, 2 at 2.62 and 2 at 2.65 Å) [SnBr₆ octahedron]", "C1": "1 F at 1.35 Å and 2 C at 1.38 Å", "C2, C3, C4 and C7": "1 H at 1.08 Å and 2 C at 1.38 to 1.40 Å (C–C–C 118 to 121°)", "C5": "3 H at 1.09 Å and 1 N at 1.48 Å", "C6": "3 C (1 at 1.39, 1 at 1.40 and 1 at 1.50 Å)", "C8": "2 H at 1.09 Å (109° apart), 1 C at 1.50 Å and 1 N at 1.50 Å (C–C–N 112°)", "Br1 and Br3": "1 Sn at 2.62 to 2.65 Å", "Br2": "1 H at 2.47 Å (bonded to another atom) and 1 Sn at 2.61 Å", "F": "1 C at 1.35 Å"}, "lowest_mixture_of_other_formulas": [{"formula": "(NH4)2SnBr6", "space_group": "Fm-3m", "share_of_atoms": 0.347, "formation_energy_eV_per_atom": -0.666, "structure_is_from": "OQMD"}, {"formula": "CH4", "space_group": "I-43m", "share_of_atoms": 0.306, "formation_energy_eV_per_atom": -0.258, "structure_is_from": "the Materials Project"}, {"formula": "C", "share_of_atoms": 0.265}, {"formula": "HF", "space_group": "Cmc2_1", "share_of_atoms": 0.082, "formation_energy_eV_per_atom": -1.678, "structure_is_from": "our own calculations"}], "energy_above_that_mixture_meV_per_atom": 133}, "measured": ["Measured at an unlisted temperature: a = 7.378 Å, b = 8.336 Å, c = 11.184 Å, α = 92.53°, β = 93.76° and γ = 112.47° (You et al., Dalton transactions, 2020; COD 7704320). The relaxed volume is 5.8% smaller. In the measured cell, the relaxed fractional coordinates put every atom but H within 0.19 Å of its measured place, and every H within 0.36 Å. A measured place of H is often rough, above all where it was found with X-rays, which hardly see H and put it too near the atom that it is bonded to. One C atom's 2 nearest C in the measured crystal lie at a mean of 1.35 Å, and in the relaxed one the same atoms lie at a mean of 1.38 Å. Either the calculation or the measurement may be at fault, since published coordinates are often much less sure than the cell.", "Measured: optical gap 2.58 eV.", "Measured: volume 12.91 Å³/atom (296 K, diffraction)."], "notes_on_the_results": {"notes": ["DFT reaches this structure both by itself and after a learned potential has taken the relaxation's first steps. No distortion of lower symmetry was looked for, except any that an order of spins or orbitals brings, so the crystal may be unstable against one.", "Its volume ends 6% smaller than in the measured structure from which it began. The calculation leaves out thermal and zero-point expansion.", "The strongest bonds, judged by their lengths, form separate C₈H₁₁NF and SnBr₆ groups, and the shortest contact between those is H–H at 2.29 Å. That joins two of one kind of part, and not parts of different kinds. Between atoms other than H it is F–F at 2.99 Å.", "The formation energy is relative to N₂ molecules, H₂ molecules, grey Sn, graphite, solid Br₂ and F₂ molecules.", "No moments survive from a start with parallel spins.", "The band gap is direct, at the zone-boundary point k = (0, 0, 0.5). The conduction bands are as low at Γ, to within 0.01 eV. Here k is in the reciprocal axes of the conventional cell."]}, "run_times": {"relaxation_and_ground_state": ["The learned potential PET-MAD, first guess at the structure, which DFT may not use (49 atoms): 46 s on 4 vCPUs (AMD EPYC).", "r²SCAN+rVV10 single point, 3 runs (49 atoms): from 8 s (12 k-points) to 16 s (18 k-points, spin-polarised) on 16 vCPUs (Intel Xeon), summing to 40 s.", "r²SCAN+rVV10 relaxation, 4 runs (49 atoms): from 10 s (18 k-points, 2 steps) to 55 s (18 k-points, 15 steps) on 16 vCPUs (Intel Xeon), summing to 2.2 min.", "r²SCAN+rVV10 single point with band energies, 2 runs (49 atoms, 18 k-points): 13 s (bands at 15 k-points) and 19 s (bands at 88 k-points) on 16 vCPUs (Intel Xeon).", "r²SCAN+rVV10+SOC single point with band energies (49 atoms, 12 k-points, bands at 12 k-points): 27 s on 16 vCPUs (Intel Xeon).", "Together these used 65 vCPU-minutes."]}}